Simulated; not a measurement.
{"material": "Ru₂Si on CdSe(000-1)", "family": "semiconductors under one contact", "design": {"semiconductor": "CdSe", "face": "(000-1)", "contact": "Ru2Si"}, "name": "Ru₂Si on CdSe(000-1)", "semiconductor": "CdSe", "semiconductor_face": "(000-1)", "contact": "Ru2Si", "contact_structure": "Co₂Si type", "contact_space_group": "Pnma", "spin": "none, so any magnetic order is left out", "terminating_element": null, "segregated_element": null, "method": "Periodic cells of alternating semiconductor and contact, each with two interfaces and its own orientation of the contact, which takes the strain. The learned potential PET-MAD chose each cell's endings and arrangement. Our DFT code then relaxed all but the semiconductor's middle in r²SCAN (PAW, 480 eV). A barrier joins r²SCAN's Fermi level to the bulk's HSE06 band edges through the electrostatic potential in that middle, with spin–orbit coupling in the valence edge. It is the named face's, and the interface energy is the mean of that face's and the opposite one's. The interface energy is against the bulk semiconductor and the strained contact, whose strain energy is the learned potential's, at the chemical potentials given, which are in the middle of any range that is left free, and against the pure element for any added atoms. That with no reservoir has each cell at the potentials that favour it least, of those that the two crystals allow. A relaxation has settled once its forces are under 0.12 eV/Å and the next step promises under 0.03 eV, or once they are under 0.35 eV/Å and two steps have gained under 0.03 eV.", "check_against_measurements": {"summary": "The calculated electron barriers were compared with 84 published values, for cleanly laid metals and a few silicides on 16 semiconductors, and their difference between two semiconductors under one contact was 0.42 eV off (root mean square), or 0.38 eV without two partly finished cases. Diamond, SiC, GaN and ZnO were then set aside, as their barriers had been 0.6 to 1.2 eV off in separate checks of changing the contact, and on the other eleven it was 0.30 eV off, against 0.58 eV for predicting none, with barriers that were 0.16 eV too low on average, and nearly 0.4 eV on ZnS, ZnTe and CdTe. The difference between two contacts on one III–V crystal was worse than predicting none, and so was that between two nitrides or other such compounds on Si or Ge. On Ge, counting a later comparison, six of the seven contacts that were calculated under 0.35 eV measure 0.49 to 0.60. The ordered alloys, InAs, GaSb, AlSb, AlP, BP, BAs, BeTe, CdSe, the polar faces of CdS, compound contacts on any of these but Si and Ge, hole barriers, interface energies and the effect of changing the face are unchecked.", "properties": {"electron barrier": {"bar": "missed, with an error in a change of 0.42 eV, against a bar of 0.40 and 1.50 for predicting no change, once two partly finished cases are counted", "least_change_taken_as_resolved": "0.45 eV"}}, "failed": {"a barrier's change between two contacts on one III–V crystal": "an error in a change of 0.22 eV, against a bar of 0.40 and 0.17 for predicting no change", "a barrier's change between two nitrides or other such compounds on Si or Ge": "an error in a change of 0.36 eV, against a bar of 0.40 and 0.26 for predicting no change"}}, "notes": ["with one cell, the barrier is that of the arrangement found, and another search could give a different one", "on this polar face the barrier is rough, as the potential's slope in the semiconductor's middle is followed in a straight line to the face", "every interface is clean and at 0 K; the search lets the outer 3 to 4 Å of each crystal mix, which for a reactive metal can take up most or all of the contact, as that may be only 11 Å thick", "the search is short and can miss the lowest arrangement, and the barriers have no image lowering or band bending", "the k-mesh is shifted to leave out the zone's centre, so states at a band's very edge aren't sampled; a negative barrier means that the Fermi level lies in the band, and its size is rough", "VASP supplied the band edges' small steps from the k-mesh to the true extrema, and the spin–orbit shift", "the search could add or remove outer atoms, so the element that meets the contact needn't be the one that usually ends this face"], "caution": "Some of these results are doubtful; see the notes after them.", "electron_barrier_eV": 0.22, "hole_barrier_eV": 1.2, "hse06_band_gap_eV": 1.41, "interface_energy_J_per_m2": 1.19, "interface_energy_with_no_reservoir_J_per_m2": 1.88, "values_are": "means over the cells", "cells_without_a_result": 0, "barrier_standard_error_eV": 0.14, "barrier_standard_error_is": "from the 0.14 eV by which such a contact's cells usually scatter", "chemical_potentials_against_the_elements_eV": {"Cd": -0.76, "Se": -0.76, "Ru": -0.3, "Si": -0.6}, "cells": [{"contact_face": "(001)", "contact_strains_percent": [3.2, -6.0], "area_angstrom2": 81.8, "formula": "Cd34Ru72Se40Si40", "electron_barrier_eV": 0.22, "hole_barrier_eV": 1.2, "interface_energy_J_per_m2": 1.19, "rough_electron_barrier_at_the_opposite_face_eV": 0.07, "depth_of_the_deepest_atom_whose_bonding_differs_from_the_bulks_angstrom": 3.5, "k_mesh": [4, 4, 1], "largest_force_eV_per_angstrom": 0.025, "relaxation_settled": true, "thickest_mixed_layer_angstrom": 0.0, "contact_atoms": 112, "contact_atoms_over_3.6_angstrom_from_the_semiconductors": 82, "structure_from_the_learned_potential": {"lattice_angstrom": [[6.519, 3.764, 0.0], [-8.692, 7.528, 0.0], [0.33, -4.266, 43.587]], "species": ["Ru", "Ru", "Ru", "Ru", "Ru", "Ru", "Ru", "Ru", "Si", "Si", "Si", "Si", "Ru", "Ru", "Ru", "Ru", "Ru", "Ru", "Ru", "Ru", "Si", "Si", "Si", "Si", "Se", "Se", "Se", "Se", "Se", "Se", "Cd", "Cd", "Cd", "Cd", "Cd", "Se", "Se", "Se", "Se", "Se", "Cd", "Cd", "Cd", "Cd", "Cd", "Se", "Se", "Se", "Se", "Se", "Cd", "Cd", "Cd", "Cd", "Cd", "Se", "Se", "Se", "Se", "Se", "Cd", "Cd", "Cd", "Cd", "Cd", "Se", "Se", "Se", "Se", "Se", "Cd", "Cd", "Cd", "Cd", "Cd", "Se", "Se", "Se", "Se", "Se", "Cd", "Cd", "Cd", "Cd", "Cd", "Se", "Se", "Se", "Se", "Se", "Cd", "Cd", "Se", "Se", "Cd", "Cd", "Se", "Se", "Si", "Ru", "Si", "Si", "Ru", "Ru", "Si", "Ru", "Ru", "Ru", "Ru", "Ru", "Si", "Si", "Si", "Si", "Ru", "Ru", "Ru", "Ru", "Ru", "Ru", "Ru", "Ru", "Si", "Si", "Si", "Si", "Ru", "Ru", "Ru", "Ru", "Ru", "Ru", "Ru", "Ru", "Si", "Si", "Si", "Si", "Ru", "Ru", "Ru", "Ru", "Ru", "Ru", "Ru", "Ru", "Si", "Si", "Si", "Si", "Ru", "Ru", "Ru", "Ru", "Ru", "Ru", "Ru", "Ru", "Si", "Si", "Si", "Si", "Ru", "Ru", "Ru", "Ru", "Ru", "Ru", "Ru", "Ru", "Si", "Si", "Si", "Si", "Ru", "Ru", "Ru", "Ru", "Ru", "Ru", "Ru", "Ru", "Si", "Si", "Si", "Si"], "cartesian_positions_angstrom": [[-7.306, 8.591, -16.143], [-3.896, 10.552, -16.153], [1.971, 7.687, -16.076], [-1.244, 5.827, -16.069], [-2.667, 8.173, -15.634], [-5.868, 6.324, -15.632], [-0.03, 3.431, -15.545], [3.44, 5.437, -15.54], [-4.958, 8.467, -15.018], [1.027, 5.54, -14.832], [-1.59, 10.171, -14.827], [-2.284, 3.75, -14.734], [2.552, 3.005, -14.599], [-0.239, 7.71, -14.257], [-3.446, 5.761, -14.234], [-0.605, 0.907, -14.227], [-3.65, 9.785, -13.484], [-6.741, 8.011, -13.477], [2.243, 6.952, -13.432], [-0.88, 5.117, -13.423], [3.737, 4.576, -13.351], [0.601, 2.717, -13.378], [-2.374, 7.793, -13.31], [-5.584, 5.948, -13.308], [-2.167, 11.181, -12.012], [0.559, 7.967, -11.887], [-2.623, 6.045, -11.864], [-5.187, 8.946, -11.671], [3.168, 5.709, -11.47], [-0.057, 3.716, -11.472], [2.188, 3.68, -9.765], [-4.397, 7.518, -9.515], [0.008, 0.036, -9.139], [-2.045, 3.609, -9.257], [0.041, 7.519, -8.978], [2.166, 1.304, -8.424], [-4.234, 5.04, -8.491], [-2.212, 8.757, -8.488], [4.281, 4.884, -8.378], [0.089, 4.982, -8.386], [2.173, 1.255, -5.757], [-4.346, 5.018, -5.757], [-2.173, 8.782, -5.757], [4.346, 5.018, -5.757], [0.0, 5.018, -5.757], [-4.346, 7.528, -4.877], [-2.173, 3.764, -4.877], [0.0, 7.528, -4.877], [0.0, 0.0, -4.877], [2.173, 3.764, -4.877], [-4.346, 7.528, -2.212], [-2.173, 3.764, -2.212], [0.0, 7.528, -2.212], [0.0, 0.0, -2.212], [2.173, 3.764, -2.212], [2.173, 1.255, -1.332], [-4.346, 5.018, -1.332], [-2.173, 8.782, -1.332], [4.346, 5.018, -1.332], [0.0, 5.018, -1.332], [2.173, 1.255, 1.332], [-4.346, 5.018, 1.332], [-2.173, 8.782, 1.332], [4.346, 5.018, 1.332], [0.0, 5.018, 1.332], [-4.346, 7.528, 2.212], [-2.173, 3.764, 2.212], [0.0, 7.528, 2.212], [0.0, 0.0, 2.212], [2.173, 3.764, 2.212], [-4.346, 7.528, 4.877], [-2.173, 3.764, 4.877], [0.0, 7.528, 4.877], [0.0, 0.0, 4.877], [2.173, 3.764, 4.877], [2.173, 1.255, 5.757], [-4.346, 5.018, 5.757], [-2.173, 8.782, 5.757], [4.346, 5.018, 5.757], [0.0, 5.018, 5.757], [2.2, 1.132, 8.446], [-4.387, 5.132, 8.433], [-2.239, 8.615, 8.329], [4.271, 4.964, 8.437], [0.127, 5.094, 8.404], [-2.111, 3.821, 9.124], [-4.329, 7.537, 9.428], [6.414, 3.627, 9.184], [2.147, 3.66, 9.442], [-0.039, 7.602, 9.449], [-1.378, 4.306, 11.552], [-2.578, 9.93, 11.523], [2.177, 6.542, 11.893], [-6.589, 7.506, 11.965], [-0.405, 8.084, 12.108], [2.031, 3.705, 12.109], [-3.463, 6.215, 12.366], [-1.15, 1.57, 12.447], [-0.794, 5.865, 13.926], [-2.771, 8.033, 13.812], [4.716, 2.607, 13.782], [1.457, 1.224, 13.782], [-5.386, 6.283, 13.82], [-0.226, 3.508, 13.889], [-4.7, 3.85, 13.914], [3.478, 5.645, 13.957], [-2.95, 5.237, 14.593], [2.631, 2.949, 14.699], [-0.627, 0.762, 14.675], [-0.23, 7.866, 15.021], [-1.446, 9.907, 14.969], [1.48, 4.881, 15.228], [-4.496, 7.722, 15.402], [-1.817, 3.056, 15.552], [-6.763, 7.925, 15.965], [2.307, 6.928, 16.148], [-3.585, 9.76, 16.085], [-0.679, 5.153, 16.172], [0.488, 2.685, 16.544], [-5.122, 5.69, 16.505], [-2.414, 7.262, 16.529], [3.861, 4.681, 16.584], [2.766, 2.657, 17.283], [0.047, 7.39, 17.355], [-0.369, 0.541, 17.301], [-3.068, 5.242, 17.55], [1.41, 5.03, 17.857], [-1.217, 9.597, 17.541], [-1.901, 3.219, 17.884], [-4.694, 8.006, 17.879], [4.762, 2.956, 18.662], [-4.531, 3.832, 18.726], [1.504, 1.066, 18.621], [-1.118, 5.806, 18.719], [3.33, 5.468, 19.119], [-5.962, 6.398, 19.062], [0.067, 3.567, 19.093], [-2.638, 8.329, 19.021], [2.348, 3.38, 19.873], [-0.397, 8.12, 19.883], [-0.913, 1.516, 19.883], [-3.653, 6.26, 19.844], [0.991, 5.744, 20.459], [-1.746, 10.467, 20.325], [-2.301, 3.897, 20.46], [-5.0, 8.583, 20.434], [4.682, 3.103, 21.196], [-4.592, 4.096, 21.202], [1.413, 1.231, 21.143], [-1.306, 5.961, 21.198], [3.452, 5.256, 21.59], [-5.822, 6.258, 21.581], [0.163, 3.383, 21.606], [-2.574, 8.129, 21.588], [2.707, 2.719, 22.488], [-0.023, 7.466, 22.49], [-0.5, 0.822, 22.465], [-3.263, 5.59, 22.469], [1.488, 4.875, 22.884], [-1.26, 9.634, 22.863], [-1.776, 2.992, 22.888], [-4.501, 7.712, 22.92], [-3.536, 9.796, 23.654], [2.453, 6.959, 23.611], [-6.782, 7.912, 23.678], [-0.803, 5.077, 23.65], [3.814, 4.622, 24.185], [-5.426, 5.568, 24.192], [0.547, 2.726, 24.225], [-2.176, 7.449, 24.204], [2.801, 2.56, 25.014], [0.105, 7.239, 24.958], [-0.42, 0.685, 25.005], [-3.121, 5.357, 24.945], [1.403, 5.081, 25.384], [-1.392, 9.796, 25.385], [-1.912, 3.17, 25.386], [-4.602, 7.955, 25.401], [4.736, 3.014, 26.255], [-4.472, 3.901, 26.193], [1.541, 1.013, 26.32], [-1.173, 5.719, 26.236], [3.313, 5.479, 26.781], [-5.887, 6.359, 26.589], [0.039, 3.616, 26.715], [-2.726, 8.418, 26.776]]}, "structure_relaxed_in_r2scan": {"lattice_angstrom": [[6.519, 3.764, 0.0], [-8.692, 7.528, 0.0], [0.343, -4.19, 43.62]], "species": ["Ru", "Ru", "Ru", "Ru", "Ru", "Ru", "Ru", "Ru", "Si", "Si", "Si", "Si", "Ru", "Ru", "Ru", "Ru", "Ru", "Ru", "Ru", "Ru", "Si", "Si", "Si", "Si", "Se", "Se", "Se", "Se", "Se", "Se", "Cd", "Cd", "Cd", "Cd", "Cd", "Se", "Se", "Se", "Se", "Se", "Cd", "Cd", "Cd", "Cd", "Cd", "Se", "Se", "Se", "Se", "Se", "Cd", "Cd", "Cd", "Cd", "Cd", "Se", "Se", "Se", "Se", "Se", "Cd", "Cd", "Cd", "Cd", "Cd", "Se", "Se", "Se", "Se", "Se", "Cd", "Cd", "Cd", "Cd", "Cd", "Se", "Se", "Se", "Se", "Se", "Cd", "Cd", "Cd", "Cd", "Cd", "Se", "Se", "Se", "Se", "Se", "Cd", "Cd", "Se", "Se", "Cd", "Cd", "Se", "Se", "Si", "Ru", "Si", "Si", "Ru", "Ru", "Si", "Ru", "Ru", "Ru", "Ru", "Ru", "Si", "Si", "Si", "Si", "Ru", "Ru", "Ru", "Ru", "Ru", "Ru", "Ru", "Ru", "Si", "Si", "Si", "Si", "Ru", "Ru", "Ru", "Ru", "Ru", "Ru", "Ru", "Ru", "Si", "Si", "Si", "Si", "Ru", "Ru", "Ru", "Ru", "Ru", "Ru", "Ru", "Ru", "Si", "Si", "Si", "Si", "Ru", "Ru", "Ru", "Ru", "Ru", "Ru", "Ru", "Ru", "Si", "Si", "Si", "Si", "Ru", "Ru", "Ru", "Ru", "Ru", "Ru", "Ru", "Ru", "Si", "Si", "Si", "Si", "Ru", "Ru", "Ru", "Ru", "Ru", "Ru", "Ru", "Ru", "Si", "Si", "Si", "Si"], "cartesian_positions_angstrom": [[-7.348, 8.523, -16.193], [-3.898, 10.506, -16.19], [1.98, 7.633, -16.13], [-1.28, 5.755, -16.127], [-2.661, 8.107, -15.66], [-5.901, 6.234, -15.662], [0.038, 3.407, -15.609], [3.344, 5.324, -15.599], [-4.942, 8.335, -15.012], [0.956, 5.569, -14.909], [-1.649, 10.17, -14.916], [-2.262, 3.628, -14.821], [2.602, 2.814, -14.546], [-0.256, 7.637, -14.286], [-3.459, 5.658, -14.287], [-0.64, 0.886, -14.226], [-3.613, 9.71, -13.505], [-6.78, 7.897, -13.499], [2.259, 6.853, -13.458], [-0.896, 4.997, -13.456], [3.665, 4.541, -13.401], [0.58, 2.739, -13.415], [-2.394, 7.683, -13.358], [-5.6, 5.849, -13.362], [-2.202, 11.146, -12.038], [0.571, 7.858, -11.922], [-2.634, 5.923, -11.909], [-5.14, 8.743, -11.773], [3.182, 5.643, -11.467], [-0.026, 3.691, -11.451], [2.119, 3.797, -9.587], [-4.364, 7.521, -9.517], [0.017, 0.09, -9.226], [-2.066, 3.624, -9.358], [0.033, 7.594, -9.036], [2.185, 1.339, -8.436], [-4.223, 5.052, -8.477], [-2.21, 8.818, -8.483], [4.309, 4.932, -8.358], [0.002, 5.069, -8.37], [2.173, 1.255, -5.757], [-4.346, 5.018, -5.757], [-2.173, 8.782, -5.757], [4.346, 5.018, -5.757], [0.0, 5.018, -5.757], [-4.346, 7.528, -4.877], [-2.173, 3.764, -4.877], [0.0, 7.528, -4.877], [0.0, 0.0, -4.877], [2.173, 3.764, -4.877], [-4.346, 7.528, -2.212], [-2.173, 3.764, -2.212], [0.0, 7.528, -2.212], [0.0, 0.0, -2.212], [2.173, 3.764, -2.212], [2.173, 1.255, -1.332], [-4.346, 5.018, -1.332], [-2.173, 8.782, -1.332], [4.346, 5.018, -1.332], [0.0, 5.018, -1.332], [2.173, 1.255, 1.332], [-4.346, 5.018, 1.332], [-2.173, 8.782, 1.332], [4.346, 5.018, 1.332], [0.0, 5.018, 1.332], [-4.346, 7.528, 2.212], [-2.173, 3.764, 2.212], [0.0, 7.528, 2.212], [0.0, 0.0, 2.212], [2.173, 3.764, 2.212], [-4.346, 7.528, 4.877], [-2.173, 3.764, 4.877], [0.0, 7.528, 4.877], [0.0, 0.0, 4.877], [2.173, 3.764, 4.877], [2.173, 1.255, 5.757], [-4.346, 5.018, 5.757], [-2.173, 8.782, 5.757], [4.346, 5.018, 5.757], [0.0, 5.018, 5.757], [2.175, 1.143, 8.454], [-4.404, 5.119, 8.447], [-2.232, 8.628, 8.331], [4.241, 4.949, 8.444], [0.112, 5.092, 8.415], [-2.127, 3.805, 9.103], [-4.341, 7.548, 9.386], [6.392, 3.631, 9.193], [2.122, 3.66, 9.468], [-0.052, 7.592, 9.451], [-1.467, 4.3, 11.565], [-2.586, 9.867, 11.52], [2.2, 6.526, 11.946], [-6.563, 7.454, 11.965], [-0.358, 8.107, 12.156], [1.971, 3.72, 12.17], [-3.463, 6.206, 12.433], [-1.104, 1.582, 12.5], [-0.783, 5.874, 14.0], [-2.732, 8.076, 13.842], [4.732, 2.646, 13.848], [1.529, 1.124, 13.801], [-5.417, 6.257, 13.887], [-0.261, 3.582, 13.909], [-4.687, 3.819, 13.985], [3.478, 5.584, 14.016], [-2.953, 5.256, 14.644], [2.628, 2.894, 14.754], [-0.585, 0.763, 14.71], [-0.197, 7.827, 15.134], [-1.408, 9.894, 14.982], [1.502, 4.819, 15.311], [-4.457, 7.688, 15.421], [-1.805, 3.039, 15.58], [-6.715, 7.896, 16.006], [2.353, 6.915, 16.206], [-3.564, 9.73, 16.123], [-0.685, 5.141, 16.25], [0.509, 2.67, 16.616], [-5.111, 5.693, 16.574], [-2.412, 7.256, 16.594], [3.876, 4.658, 16.631], [2.781, 2.654, 17.369], [0.062, 7.364, 17.468], [-0.33, 0.489, 17.266], [-3.042, 5.21, 17.556], [1.404, 5.044, 17.899], [-1.188, 9.558, 17.517], [-1.894, 3.211, 17.93], [-4.686, 8.02, 17.92], [4.839, 2.927, 18.7], [-4.485, 3.821, 18.778], [1.508, 0.995, 18.65], [-1.12, 5.753, 18.789], [3.355, 5.439, 19.138], [-5.947, 6.358, 19.085], [0.084, 3.536, 19.117], [-2.614, 8.325, 19.068], [2.351, 3.39, 19.878], [-0.402, 8.128, 19.923], [-0.911, 1.517, 19.93], [-3.654, 6.282, 19.852], [0.981, 5.777, 20.489], [-1.741, 10.489, 20.418], [-2.31, 3.904, 20.51], [-5.018, 8.597, 20.44], [4.707, 3.05, 21.245], [-4.58, 4.087, 21.253], [1.423, 1.232, 21.189], [-1.291, 5.931, 21.267], [3.478, 5.221, 21.616], [-5.792, 6.232, 21.606], [0.192, 3.369, 21.62], [-2.558, 8.1, 21.618], [2.716, 2.738, 22.507], [-0.027, 7.485, 22.519], [-0.523, 0.839, 22.496], [-3.276, 5.617, 22.512], [1.49, 4.889, 22.882], [-1.261, 9.649, 22.852], [-1.768, 3.003, 22.888], [-4.523, 7.766, 22.9], [-3.498, 9.771, 23.69], [2.48, 6.934, 23.624], [-6.777, 7.888, 23.677], [-0.779, 5.05, 23.662], [3.824, 4.603, 24.217], [-5.419, 5.559, 24.207], [0.571, 2.711, 24.238], [-2.156, 7.428, 24.244], [2.815, 2.573, 25.019], [0.101, 7.28, 25.001], [-0.447, 0.717, 25.038], [-3.148, 5.39, 24.981], [1.382, 5.107, 25.387], [-1.361, 9.829, 25.394], [-1.915, 3.206, 25.388], [-4.632, 7.936, 25.403], [4.756, 2.984, 26.282], [-4.463, 3.904, 26.221], [1.543, 1.025, 26.285], [-1.151, 5.687, 26.227], [3.285, 5.529, 26.782], [-5.899, 6.388, 26.719], [0.063, 3.587, 26.711], [-2.749, 8.456, 26.78]]}}], "notes_on_the_results": {"notes": ["in cell 1 the two interfaces together are rich in the semiconductor's anions, as the search could choose among a face's endings and add atoms; a real contact with fewer to draw on could have another barrier", "the search could add or remove atoms at the chemical potentials given, as if from a reservoir, and the interface energy includes what that gained; had the two crystals been their only source, with pure elements left over, the same cells would give 1.88 J/m², or less if those elements reacted in turn", "the calculated gap is 0.2 to 0.4 eV narrower than the measured one"]}, "run_times": ["structure search with the learned potential PET-MAD, 2 runs (127 to 186 atoms): 1,238 to 1,734 s each on 16 vCPUs (AMD EPYC).", "r²SCAN relaxation in our DFT code (186 atoms): 1,114 s on 16 vCPUs (AMD EPYC).", "r²SCAN single point in our DFT code (186 atoms): 1,204 s on 60 vCPUs (Intel Xeon)."]}